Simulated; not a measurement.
{"formula": "Ga2SbSe4", "space_group": "P4/nnc", "property": "point defect", "of": {"defect": "Se vacancy"}, "method": {"name": "HSE06 supercell at one k-point, with the atoms held where r²SCAN+rVV10 left them after a search in PBEsol, and corrected for its size", "program": "VASP 6.6.1, with our DFT code for the band gap and the permittivities, and pydefect 0.10.1 for the correction", "known_error": "Seven anion vacancies' levels were 0.5 eV from measured ones on average."}, "notes": ["Charges from +2 to −4 were calculated, in a supercell of 56 atoms whose images lie 10.8 Å apart. There, at one mean-value k-point, away from Γ, VASP relaxed 23 defect structures with PBEsol, and then, with r²SCAN+rVV10, the best at each charge that the defect held. A relaxation stops, often at its first step in the second functional, once it is predicted to gain under 4 meV more in the first or 8 meV in the second, and that gain is counted. One that runs out of steps may have up to 50 meV left. The size correction (after Kumagai and Oba) uses a static permittivity of 11 to 27 by axis.", "Only the nearest neighbours are listed, so longer bonds may be left out.", "The remaining notes are on the crystal's structure and ground state.", "The gap in r²SCAN+rVV10 is typically 20 to 30% too narrow, by our tests."], "caution": "Some of these results are doubtful; see the notes after them.", "values": {"host_band_gap_eV": 2.48, "stable_charges": [2, 0, -2, -3], "transition_levels": [{"charges": "+2/0", "above_valence_band_eV": 0.97, "below_conduction_band_eV": 1.51}, {"charges": "0/-2", "above_valence_band_eV": 1.52, "below_conduction_band_eV": 0.96}, {"charges": "-2/-3", "above_valence_band_eV": 2.01, "below_conduction_band_eV": 0.47}]}, "structure": {"origin_choice": 2, "cell": {"a": 7.666, "c": 12.523}, "sites": [["Ga", "4c", 0.25, 0.75, 0.75], ["Ga", "4d", 0.25, 0.75, 0], ["Sb", "4e", 0.25, 0.25, 0.128], ["Se", "16k", 0.0746, 0.585, 0.126]], "relaxed_in": "r²SCAN+rVV10", "starting_structure": "a guess, made by putting other elements into another crystal's structure, and relaxing or resizing it with learned potentials"}, "ground_state": {"method": "r²SCAN+rVV10", "program": "our DFT code", "energy_above_hull_meV_per_atom": 0, "magnetic_order": "none"}, "notes_on_the_results": {"notes": ["VASP then ran HSE06 on seven of the defect's structures and on the perfect cell, with the atoms held. Those are the states that were stable in r²SCAN or might become so, and the hybrid hasn't tested any other charge. The valence-band top is the perfect cell's highest level, moved by r²SCAN's step from its k-point to the true top, and the gap of 2.5 eV is HSE06's by our DFT code. These values leave out spin–orbit coupling, which narrows the ground state's gap by 0.07 eV.", "As the Fermi level rises through the gap, the defect's charge goes from +2 to 0, then −2, then −3. (+2/0) lies 0.97 eV above the valence-band top and 1.51 eV below the conduction-band bottom. It takes more than one electron at once (negative U), and there the charge +1 lies 0.47 eV higher. (0/−2) lies 1.52 eV above the valence-band top and 0.96 eV below the conduction-band bottom. It takes more than one electron at once (negative U), and there the charge −1 lies 0.22 eV higher. (−2/−3) lies 2.01 eV above the valence-band top and 0.47 eV below the conduction-band bottom.", "Counting from the valence-band top, the study from r²SCAN+rVV10's energies, in the same gap, has (+2/0) at 0.79 eV; (0/−2) at 1.44 eV; (−2/−3) at 1.88 eV.", "At a charge of 0, its 2 nearest Ga (at first 2.42 Å away) move about 0.25 Å inwards, and its nearest Sb (at first 2.90 Å away) moves about 0.05 Å outwards. At a charge of −2, one Sb atom nearby moves 1.0 Å towards the site, and then has 2 Se at 2.76 to 3.25 Å, 2 Ga at 2.78 to 3.13 Å and 1 Sb at 3.05 Å. At a charge of +2, one Ga atom nearby moves 1.1 Å away from the site, and then has 4 Se at 2.35 to 2.81 Å, while one other Ga atom moves 1.0 Å away from the site. At a charge of −3, with one unpaired electron and 59% of the atoms' spin on one Sb, one Sb atom nearby moves 1.5 Å towards the site, and then has 2 Ga at 2.64 to 2.85 Å and 1 Sb at 3.14 Å.", "HSE06 often makes so wide a gap too narrow, by a few tenths of an eV or, in the widest, by over 2 eV, so levels may lie further from one edge or both than is given, and one just inside the true gap may be missed."]}, "run_times": {"this_property": ["Our DFT code, r²SCAN single point (28 atoms, 18 k-points): 26 s on 4 vCPUs (Intel Xeon).", "Our DFT code, r²SCAN single point (28 atoms, 75 k-points): 8 s on 16 vCPUs (AMD EPYC).", "Our DFT code, r²SCAN single point with band energies (28 atoms, 18 k-points, bands at 24 k-points): 14 s on 16 vCPUs (AMD EPYC).", "Our DFT code, r²SCAN single point with band energies, 2 runs (28 atoms): 25 s (18 k-points, bands at 3 k-points) and 49 s (32 k-points, bands at 4 k-points) on 4 vCPUs (Intel Xeon).", "Our DFT code, HSE06 single point with band energies (28 atoms, 18 k-points, bands at 2 k-points): 3.5 min on 32 vCPUs (Intel Xeon).", "Our DFT code, r²SCAN DFPT Γ-point phonons, permittivity and Born charges with their ground state (28 atoms, 36 k-points, further k-points of its own for the field's response): 1.7 min on 16 vCPUs (AMD EPYC).", "pydefect, finite-size charge corrections, 30 runs: 2 to 3 s each on 4 vCPUs (AMD EPYC), summing to 71 s.", "Its runs, timed or not, include those on the perfect crystal, and the semilocal search for the defect's structures."]}}